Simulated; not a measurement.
{"material": "amorphous SiO₂/largely crystalline HfO₂ with an oxide layer of 50% Eu and 50% Zr", "family": "dipole layers between amorphous silica and largely crystalline hafnia", "design": {"dopant": "Zr", "codopant": "Eu", "share": 50}, "added_cations_1e14_per_cm2": {"Eu": 3.63, "Zr": 3.63}, "method": "Learned potentials made this structure. NEP89 quenched the two films, and PET-MAD relaxed them, and then, with every mass set to 25 u, melted the middle of the stack at 5000 K, held it at 3200 K for 4.5 ps, cooled it to 1400 K in 9 ps and then to 100 K, and relaxed it. r²SCAN in VASP at 420 eV (PAW, Γ point, dipole correction) then relaxed it for up to 12 steps, towards 0.12 eV/Å. Atoms tagged 0 stayed where the potentials put them, and those tagged 2 moved as one body. A threshold shift is the vacuum step of a blank, which is the same stack with a layer of HfO₂, less this stack's. The learned potential is poor for open 4f shells, so it melted Y in place of Eu, and only the DFT relaxation tells the two apart. There Eu is trivalent, with its 4f electrons held in the core, so their levels are left out of the gap. Our DFT code has no PAW file of Eu, Gd or Yb with 4f in the core, so VASP calculated these cells. The undoped ones are our DFT code's.", "check_against_measurements": "This method missed its check: for six elements, differences between mean shifts were 0.32 V off, where 0.25 was allowed and predicting no change gives 0.44. That supports a large change's direction, and not its size. The other quantities are unchecked. No measured shift was compared for Eu. No measured shift was compared for Zr.", "limits": "There is no silicon channel, gate metal or fixed charge, and the layer was put at the interface by hand. The potentials have no explicit long-range electrostatics. PET-MAD's energies favour large dipoles more than r²SCAN's do, so it probably exaggerates differences between layers. The slab's free faces can set its gap. The melt's height is fixed by an assumed volume for each oxide, which the added thickness mostly repeats.", "note": "This is one small glass. Its step scatters from glass to glass by 0.6 to 1.2 V, depending on the layer, so only the mean of many is a prediction. A state's shares are of its weight inside VASP's PAW spheres, and another division would give other shares.", "zero_of_the_shifts": "The blank only adds HfO₂ to HfO₂, which should shift nothing, yet its vacuum step lies 0.26 ± 0.05 V from that of the stack with no layer, for an unknown cause. So the zero of these shifts is unsure by about that much, and those from the blank were mostly more negative than the measured ones.", "threshold_shift_of_all_cells_V": {"mean": -0.274, "standard_error": 0.07, "cells": 127, "mean_from_the_stack_with_no_layer": -0.013}, "r2SCAN": {"vacuum_step_hafnia_less_silica_eV": 0.188, "slab_gap_eV": 3.362, "highest_filled_state_shares": {"O": 0.95, "Si": 0.0, "Hf": 0.05, "Zr": 0.0, "Eu": 0.0}, "lowest_empty_state_shares": {"O": 0.62, "Si": 0.31, "Hf": 0.0, "Zr": 0.01, "Eu": 0.06}, "threshold_shift_V": -1.359, "largest_force_left_eV_per_angstrom": 0.163, "dopants": {"Eu": {"effective_coordination_number": 5.17, "oxygen_bond_angstrom": 2.302, "share_of_its_oxygens_on_Si": 0.55, "share_of_its_oxygens_on_Hf": 0.35}, "Zr": {"effective_coordination_number": 5.22, "oxygen_bond_angstrom": 2.072, "share_of_its_oxygens_on_Si": 0.41, "share_of_its_oxygens_on_Hf": 0.41}}, "Si_O_Si_bridges": 39, "oxygens_on_one_Si": 17, "O_O_bonds": 0}, "structure_from_the_learned_potentials": {"cell_angstrom": [10.5, 10.5, 29.0], "elements": "O O O O O Si Si O O O O O O O Si O O Si O O O Si Si Si Si O O Si O O O Si O Si O O O O O O O Si O O O Si O Si O O Si Si O O Si O Si O O Si Si O O O Si O Si O O Si O Si Hf Hf Hf Hf Hf O O O O Hf O O Hf O Hf Hf Hf O O O O Hf O Hf O O O O O O O O O O O O O O O Hf Hf O Hf O Hf O O O Hf O Hf O O O O Hf O Hf O Hf Hf Hf O O O O O O O O O Hf Zr O O Zr O Eu O O O Zr Eu Eu O O Eu O O O O O Zr O", "tags": "1110111100111110000111101000101100000110110110000100000100101100011000012121212121222121221112221112222122112112122122121111221111112122122122111111111111111111111111", "positions_angstrom": [[3.376, 8.293, 12.55], [2.721, 7.404, 10.178], [2.155, 4.467, 9.931], [6.349, 4.383, 5.652], [6.909, 9.121, 8.938], [3.509, 6.997, 11.541], [1.74, 4.586, 11.533], [5.069, 6.595, 11.46], [3.03, 7.819, 6.005], [0.044, 4.913, 8.383], [10.383, 0.475, 9.675], [9.576, 2.059, 11.881], [7.986, 0.344, 10.604], [7.609, 5.541, 11.462], [6.258, 7.802, 16.272], [4.617, 9.996, 6.173], [5.6, 1.878, 5.659], [1.66, 4.864, 8.439], [2.139, 3.711, 7.407], [2.656, 5.79, 12.147], [7.193, 8.203, 11.33], [9.292, 1.39, 10.469], [2.487, 8.79, 9.358], [7.954, 4.515, 5.917], [6.625, 6.682, 10.954], [3.749, 8.804, 8.354], [10.024, 2.492, 7.338], [2.183, 3.877, 5.786], [5.09, 2.546, 10.353], [4.959, 3.397, 7.732], [3.151, 10.444, 16.236], [0.905, 7.573, 16.336], [3.728, 3.622, 5.356], [8.817, 10.15, 6.053], [9.662, 0.844, 5.321], [1.021, 2.878, 5.191], [1.15, 9.013, 8.351], [2.091, 10.29, 13.388], [6.488, 6.566, 9.315], [2.187, 6.271, 7.844], [1.088, 8.751, 15.265], [3.019, 9.924, 12.127], [5.723, 0.973, 8.131], [9.32, 8.637, 9.855], [2.463, 9.891, 10.566], [6.803, 7.678, 8.204], [1.872, 5.429, 5.377], [10.202, 9.527, 8.835], [5.679, 7.827, 7.035], [2.487, 4.683, 14.745], [5.149, 3.364, 6.104], [10.038, 2.383, 5.71], [9.385, 9.998, 7.554], [8.171, 4.303, 7.532], [5.798, 0.552, 6.549], [4.43, 0.166, 12.158], [9.48, 3.697, 8.28], [8.848, 3.365, 5.17], [3.508, 2.178, 14.339], [4.233, 8.568, 6.84], [7.836, 9.251, 10.27], [8.987, 2.878, 9.628], [7.244, 10.468, 6.17], [8.555, 5.945, 5.4], [9.135, 7.288, 6.12], [2.27, 3.308, 12.442], [5.264, 2.314, 8.858], [8.223, 7.359, 7.478], [0.26, 7.228, 6.297], [1.817, 6.752, 6.333], [8.934, 8.699, 5.318], [2.263, 3.198, 14.113], [0.948, 1.369, 23.393], [5.244, 4.877, 19.7], [3.543, 3.119, 22.308], [10.162, 8.412, 19.656], [8.791, 6.619, 22.285], [3.726, 3.329, 20.068], [2.427, 4.868, 22.013], [6.377, 6.601, 20.001], [7.672, 4.87, 22.0], [2.5, 3.054, 18.496], [4.914, 3.123, 23.782], [7.356, 10.114, 23.818], [6.208, 1.368, 23.404], [9.148, 10.111, 20.251], [3.544, 6.621, 22.306], [7.79, 3.106, 18.381], [8.789, 10.119, 22.284], [2.1, 3.117, 23.829], [7.5, 6.776, 16.254], [1.019, 6.638, 19.907], [9.34, 0.025, 16.026], [6.208, 4.869, 23.402], [10.158, 3.119, 23.76], [0.953, 4.867, 23.395], [3.796, 6.591, 20.196], [3.667, 3.232, 16.728], [6.299, 2.991, 19.86], [4.953, 1.375, 21.823], [4.954, 8.369, 21.821], [7.357, 6.619, 23.816], [2.099, 6.62, 23.822], [6.34, 1.508, 17.623], [7.673, 8.368, 21.997], [10.2, 1.372, 21.804], [3.845, 10.137, 20.182], [9.01, 3.179, 20.122], [10.201, 8.373, 21.805], [6.357, 9.983, 19.42], [8.941, 4.338, 14.055], [6.21, 8.367, 23.4], [7.726, 6.528, 18.337], [7.356, 3.12, 23.818], [0.952, 8.37, 23.393], [4.005, 5.336, 18.049], [3.542, 10.122, 22.305], [4.912, 10.122, 23.777], [5.981, 7.687, 17.896], [2.098, 10.12, 23.826], [2.595, 10.178, 18.462], [9.041, 6.612, 20.064], [5.383, 1.186, 19.675], [9.176, 4.84, 18.113], [10.159, 6.62, 23.759], [4.912, 6.621, 23.781], [1.003, 3.036, 19.902], [5.191, 8.322, 19.689], [0.973, 8.236, 17.865], [2.507, 6.662, 18.586], [1.413, 4.775, 18.056], [10.451, 4.84, 19.698], [8.79, 3.12, 22.285], [10.353, 1.282, 19.685], [2.425, 1.372, 22.01], [10.201, 4.868, 21.807], [6.529, 9.4, 16.076], [2.428, 8.373, 22.012], [4.951, 4.874, 21.822], [1.075, 10.042, 19.742], [10.156, 10.125, 23.759], [7.672, 1.369, 22.007], [3.57, 8.413, 18.364], [7.95, 10.253, 17.33], [3.983, 5.258, 15.967], [5.988, 1.751, 14.801], [10.315, 6.488, 16.066], [8.82, 4.01, 12.108], [3.856, 1.298, 18.338], [0.785, 0.474, 15.332], [0.903, 2.668, 14.847], [1.302, 1.374, 17.919], [6.603, 4.799, 18.154], [4.584, 1.532, 16.223], [10.138, 4.398, 15.958], [3.244, 8.684, 14.88], [7.02, 3.084, 12.732], [4.916, 7.299, 15.464], [5.024, 2.105, 12.65], [2.462, 6.907, 16.34], [5.539, 4.586, 15.019], [0.17, 4.778, 11.674], [8.898, 1.339, 18.322], [8.29, 3.186, 16.352], [7.127, 3.467, 14.744], [8.681, 8.505, 18.202]]}, "structure_after_r2SCAN": {"cell_angstrom": [10.5, 10.5, 29.0], "elements": "O O O O O Si Si O O O O O O O Si O O Si O O O Si Si Si Si O O Si O O O Si O Si O O O O O O O Si O O O Si O Si O O Si Si O O Si O Si O O Si Si O O O Si O Si O O Si O Si Hf Hf Hf Hf Hf O O O O Hf O O Hf O Hf Hf Hf O O O O Hf O Hf O O O O O O O O O O O O O O O Hf Hf O Hf O Hf O O O Hf O Hf O O O O Hf O Hf O Hf Hf Hf O O O O O O O O O Hf Zr O O Zr O Eu O O O Zr Eu Eu O O Eu O O O O O Zr O", "tags": "1110111100111110000111101000101100000110110110000100000100101100011000012121212121222121221112221112222122112112122122121111221111112122122122111111111111111111111111", "positions_angstrom": [[3.513, 8.3, 12.428], [2.724, 7.366, 10.145], [2.189, 4.476, 9.913], [6.349, 4.383, 5.652], [6.91, 9.116, 8.943], [3.553, 6.963, 11.486], [1.794, 4.568, 11.519], [5.092, 6.494, 11.402], [3.03, 7.819, 6.005], [0.044, 4.913, 8.383], [10.395, 0.476, 9.65], [9.659, 2.038, 11.854], [8.012, 0.322, 10.608], [7.648, 5.504, 11.394], [6.248, 7.524, 16.072], [4.617, 9.996, 6.173], [5.6, 1.878, 5.659], [1.66, 4.864, 8.439], [2.139, 3.711, 7.407], [2.699, 5.777, 12.153], [7.19, 8.162, 11.315], [9.308, 1.374, 10.462], [2.481, 8.766, 9.346], [7.954, 4.515, 5.917], [6.647, 6.638, 10.922], [3.749, 8.804, 8.354], [10.024, 2.492, 7.338], [2.183, 3.877, 5.786], [5.104, 2.618, 10.332], [4.959, 3.397, 7.732], [3.181, 10.253, 16.14], [0.878, 7.418, 16.158], [3.728, 3.622, 5.356], [8.817, 10.15, 6.053], [9.662, 0.844, 5.321], [1.021, 2.878, 5.191], [1.15, 9.013, 8.351], [2.097, 10.204, 13.291], [6.495, 6.546, 9.284], [2.187, 6.271, 7.844], [1.092, 8.544, 15.042], [3.067, 9.927, 12.058], [5.723, 0.973, 8.131], [9.322, 8.625, 9.844], [2.458, 9.877, 10.521], [6.803, 7.678, 8.204], [1.872, 5.429, 5.377], [10.202, 9.527, 8.835], [5.679, 7.827, 7.035], [2.228, 4.436, 14.743], [5.149, 3.364, 6.104], [10.038, 2.383, 5.71], [9.385, 9.998, 7.554], [8.171, 4.303, 7.532], [5.798, 0.552, 6.549], [4.439, 0.23, 12.046], [9.48, 3.697, 8.28], [8.848, 3.365, 5.17], [3.379, 1.986, 14.309], [4.233, 8.568, 6.84], [7.839, 9.232, 10.282], [8.985, 2.862, 9.614], [7.244, 10.468, 6.17], [8.555, 5.945, 5.4], [9.135, 7.288, 6.12], [2.354, 3.245, 12.349], [5.265, 2.317, 8.855], [8.223, 7.359, 7.478], [0.26, 7.228, 6.297], [1.817, 6.752, 6.333], [8.934, 8.699, 5.318], [2.145, 2.982, 13.997], [0.956, 1.15, 23.154], [5.238, 4.664, 19.474], [3.55, 2.9, 22.07], [10.154, 8.202, 19.439], [8.798, 6.4, 22.046], [3.707, 3.168, 19.852], [2.434, 4.649, 21.774], [6.383, 6.368, 19.785], [7.679, 4.651, 21.762], [2.472, 2.815, 18.33], [4.921, 2.904, 23.543], [7.363, 9.894, 23.58], [6.215, 1.148, 23.166], [9.14, 9.887, 20.016], [3.551, 6.402, 22.067], [7.786, 2.879, 18.197], [8.796, 9.9, 22.045], [2.107, 2.898, 23.591], [7.444, 6.441, 16.043], [1.01, 6.442, 19.667], [9.234, -0.28, 15.896], [6.216, 4.65, 23.163], [10.165, 2.9, 23.521], [0.96, 4.647, 23.156], [3.797, 6.388, 19.974], [3.704, 3.073, 16.628], [6.277, 2.758, 19.639], [4.96, 1.156, 21.584], [4.961, 8.15, 21.583], [7.364, 6.4, 23.577], [2.106, 6.4, 23.583], [6.296, 1.253, 17.449], [7.68, 8.149, 21.759], [10.208, 1.153, 21.565], [3.868, 9.901, 19.962], [9.011, 2.954, 19.903], [10.208, 8.154, 21.566], [6.357, 9.752, 19.184], [8.907, 4.359, 13.98], [6.217, 8.147, 23.161], [7.732, 6.287, 18.144], [7.364, 2.901, 23.579], [0.959, 8.151, 23.154], [4.041, 5.218, 17.823], [3.549, 9.903, 22.066], [4.92, 9.903, 23.538], [6.006, 7.461, 17.702], [2.105, 9.901, 23.587], [2.596, 9.954, 18.284], [9.05, 6.388, 19.85], [5.382, 0.956, 19.472], [9.169, 4.614, 17.948], [10.166, 6.401, 23.521], [4.92, 6.402, 23.543], [0.983, 2.802, 19.69], [5.198, 8.089, 19.469], [0.991, 8.119, 17.669], [2.517, 6.472, 18.384], [1.438, 4.562, 17.883], [10.463, 4.634, 19.496], [8.797, 2.901, 22.046], [10.32, 1.06, 19.462], [2.432, 1.152, 21.771], [10.208, 4.648, 21.568], [6.491, 9.124, 15.858], [2.435, 8.154, 21.773], [4.958, 4.655, 21.583], [1.063, 9.855, 19.536], [10.164, 9.906, 23.52], [7.679, 1.149, 21.768], [3.581, 8.208, 18.145], [7.852, 9.99, 17.189], [3.894, 5.053, 15.776], [5.976, 1.705, 14.697], [10.234, 6.373, 15.997], [8.851, 3.981, 12.064], [3.806, 1.116, 18.204], [0.705, 0.28, 15.271], [0.732, 2.419, 14.549], [1.259, 1.155, 17.673], [6.595, 4.559, 17.948], [4.578, 1.359, 16.094], [10.212, 4.24, 15.829], [3.306, 8.526, 14.77], [7.096, 3.012, 12.645], [4.892, 6.996, 15.311], [4.953, 2.224, 12.629], [2.413, 6.703, 16.166], [5.305, 4.347, 14.599], [0.229, 4.751, 11.667], [8.838, 1.101, 18.132], [8.279, 2.993, 16.183], [7.104, 3.454, 14.64], [8.654, 8.247, 18.013]]}, "run_times": ["melt and quench of 2 cells with the learned potential PET-MAD, 64 runs (166 atoms): 3,130 to 5,239 s each on 4 vCPUs (AMD EPYC, Intel Xeon).", "r²SCAN relaxation in VASP, 128 runs (166 atoms): 823 to 12,157 s each on 16 vCPUs (AMD EPYC, Intel Xeon).", "HSE06 single point in VASP, 4 runs (166 atoms): 1,653 to 2,322 s each on 16 vCPUs (AMD EPYC, Intel Xeon)."]}